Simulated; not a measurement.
{"formula": "Ba3SiO5", "space_group": "I4/mcm", "property": "point defect", "of": {"defect": "Cl on O's site", "site": ["O", "4c", 0, 0, 0]}, "method": {"name": "r²SCAN supercell at one k-point, searched from several starting structures in PBEsol, relaxed in VASP, given its energies by single points in our DFT code, corrected for its size, and set against HSE06's band edges", "program": "VASP 6.6.1 for the supercells' structures, with our DFT code for their energies, our DFT code for the band edges and the permittivity, and pydefect 0.10.1 for the correction", "known_error": "Twenty donors' levels were 0.15 eV from measured ones on average, but the seven deeper than 0.1 eV were 0.4 off and the worst 1.4; formation energies were 0.5 eV off for Schottky and Frenkel pairs, nearly all in halides, and a like calculation of neutral oxygen vacancies was 0.8 eV off. All those tests but the oxygen vacancies' had VASP's energies for the supercells, and not our DFT code's. The cells weren't relaxed again in our DFT code, which would usually change the energies only slightly."}, "notes": ["Charges from +1 to −1 were calculated, in a supercell of 72 atoms whose images lie 10.3 Å apart. There, at one mean-value k-point, away from Γ, VASP relaxed nine defect structures with PBEsol, and then, with r²SCAN, the best at each charge that the defect held. A relaxation stops, often at its first step in the second functional, once it is predicted to gain under 4 meV more in the first or 8 meV in the second, and that gain is counted. One that runs out of steps may have up to 50 meV left. The size correction (after Kumagai and Oba) uses a static permittivity of 20 to 28 by axis. Of two sites it is on the one that is lowest at a charge of +1, by 1.73 eV in PBEsol. Its other charges were started only there, and on another site its levels may differ.", "The remaining notes are on the crystal's structure and ground state.", "The gap in r²SCAN is typically 20 to 30% too narrow, by our tests."], "caution": "Some of these results are doubtful; see the notes after them.", "structure": {"cell": {"a": 7.299, "c": 11.273}, "sites": [["Ba", "4a", 0, 0, 0.25], ["Ba", "8h", 0.1824, 0.6824, 0], ["Si", "4b", 0, 0.5, 0.25], ["O", "4c", 0, 0, 0], ["O", "16l", 0.1272, 0.6272, 0.3373]], "relaxed_in": "r²SCAN", "starting_structure": "a measured one from the Crystallography Open Database"}, "values": {"host_band_gap_eV": 5.01, "stable_charges": [1, 0], "further_charges_may_be_stable": true, "transition_levels": [{"charges": "+1/0", "above_valence_band_eV": null, "below_conduction_band_eV": null}], "formation_energy_with_fermi_level_at_valence_band_top_eV": {"+1": -2.0, "0": null}, "formation_energy_with_fermi_level_in_mid_gap_eV": 0.51, "growth_for_these_energies": {"favours_the_defect": "most", "chemical_potentials_from_elements_at_0_K_eV": {"Cl": -4.45, "O": -5.35}, "in_equilibrium_with": ["solid Ba₂SiO₄ from the Materials Project", "solid Ba₂OCl₂ (structure by analogy)", "solid Ba₃SiO from the Materials Project"]}, "unpaired_electrons": {"+1": 0, "0": 1}}, "ground_state": {"method": "r²SCAN", "program": "our DFT code", "energy_above_hull_meV_per_atom": 0, "magnetic_order": "none"}, "notes_on_the_results": {"notes": ["Aligned by the mean electrostatic potential, HSE06's valence-band top lies 0.76 eV below r²SCAN's, and its conduction-band bottom 0.37 eV above r²SCAN's, whose gap is 3.89 eV with the supercell's settings. Unless it is said below, a deep level stays put while those edges move, so its depth changes by that edge's shift.", "The formation energies and levels are from single points in our DFT code with r²SCAN, at the same k-point, on the structures that VASP relaxed: the perfect cell's and the defect's at a charge of +1, and also as the trapped electron distorts it. The elements' energies are our DFT code's too, as the chemical potentials are. The structures, the spins, the orbitals that decide which states count and the relaxation that follows a capture are VASP's. So are r²SCAN's own gap and band edges above.", "It isn't known whether the defect can turn negative.", "At a charge of +1, it has 6 Ba at 2.89 to 3.03 Å and 8 O at 3.40 Å, where O had 6 Ba at 2.67 to 2.82 Å and 8 O at 3.41 Å. At a charge of 0 the defect has the localised electron. It is shared by two Ba, which close from 3.64 to 3.51 Å and hold 32% and 26% of its orbital.", "The following capture's numbers are only for information, and aren't settled, since the energy of one of its two charges isn't. At a charge of 0 the defect can capture a hole from the valence-band top, which frees 4.55 eV. The atoms then move, by 2.7 amu^½ Å in mass-weighted distance, and give 0.81 eV to phonons, so the emission peaks at 3.74 eV. Of that relaxation, 0.41 eV is the correction for the cell's size, mostly for the ions' polarisation beyond it. The motion and its forces are only those within the cell. By the forces that set off that motion, the phonons' mean energy is 51 meV, and so the Huang–Rhys factor is 16. That makes the band 0.48 eV wide at half its height in the cold, and 0.55 eV at 300 K. The two states' parabolas cross 4.3 eV up, which is the classical barrier to capture without light. Any error in HSE06's gap passes into these energies.", "At a charge of 0 the electron is loosely trapped. In our tests such ones came out up to 1.1 eV deeper than in HSE06, so that charge's energy and levels aren't settled.", "These numbers aren't settled, and are only for information. With the Fermi level at the valence-band top, the formation energy came out at 2.56 eV at a charge of 0. A localised carrier's energy is from an orbital of the distorted cell without it, and moves with its band edge from r²SCAN to HSE06. Counted from the valence-band top, the runs put the level (+1/0) at 4.55 eV.", "Cl₂ and O₂ are taken as no richer than at 1000 K and 1 bar, and all else is at 0 K. With the Fermi level less than 2.00 eV above the valence-band top its energy is below zero, so it would form until it had pushed the Fermi level back.", "Only the nearest neighbours are listed, so longer bonds may be left out. HSE06 often makes so wide a gap too narrow, by a few tenths of an eV or, in the widest, by over 2 eV, so levels may lie further from one edge or both than is given, and one just inside the true gap may be missed. The edges' error also passes into the formation energies of charged states, and of those with a shallow or localised carrier."]}, "run_times": {"this_property": ["Our DFT code, r²SCAN single point, 4 runs: from 8 s (18 atoms, 32 k-points) to 59 s (72 atoms, 1 k-point) on 4 vCPUs, summing to 2.7 min.", "Our DFT code, HSE06 single point with band energies (18 atoms, 16 k-points, bands at 1 k-point): 31 s on 16 vCPUs (AMD EPYC).", "Our DFT code, r²SCAN single point with band energies, 2 runs (18 atoms, 75 k-points): 6 s (bands at 4 k-points) and 31 s (bands at 14 k-points) on 4 vCPUs.", "Our DFT code, r²SCAN DFPT Γ-point phonons, permittivity and Born charges with their ground state (18 atoms, 32 k-points, 32-point k-mesh for the density and further k-points of its own for the field's response): 26 s on 16 vCPUs (AMD EPYC).", "pydefect, finite-size charge corrections, 13 runs: 2 to 3 s each on 4 vCPUs, summing to 29 s.", "Its runs, timed or not, include those on the perfect crystal, and any on an element, but not those behind its hull of competing phases."]}}